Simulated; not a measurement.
{"formula": "HgZn2Te3", "space_group": "Cc", "property": "surface energy and band edges", "of": {"face": "(1 0 1)", "terminations": ["Te, with HgZn2Te at 0.11 Å beneath it as cut", "Te, with HgZn2Te at 0.11 Å beneath it as cut"]}, "method": {"name": "r²SCAN+rVV10 on a slab, with HSE06 for the band edges that are marked so", "program": "dft", "known_error": "In our tests on ten faces, ionisation energies were on average 0.4 eV off in HSE06 and 0.8 in r²SCAN, and up to 1.1 and 1.7 too low (MgO), and seven faces' affinities 0.3 and 0.4 eV off on average, and up to 0.9 and 1.2; the surface energy is untested."}, "notes": ["The cut breaks 4.9 Zn–Te (2.62 to 2.65 Å) and 2.4 Hg–Te (2.81 Å) bonds per nm², for the two new faces together.", "The slab's two sides end in the same planes, but their atoms may lie differently, so its energy and stress are their means, and any pair of numbers has one for each.", "The slab is bare and stoichiometric. A learned potential (PET-OMat) chose its cut and starting positions, from which r²SCAN+rVV10 relaxed it, with its middle held. A reconstruction may have been missed.", "The remaining notes are on the crystal's structure and ground state.", "Without spin–orbit coupling, a narrow gap in r²SCAN+rVV10 of a compound of Sb, Te, Hg or Tl can be too wide as well as too narrow.", "With spin–orbit coupling a gap in r²SCAN+rVV10 is usually too narrow, so it needn't be nearer the real one than the gap without."], "structure": {"cell": {"a": 7.609, "b": 13.22, "c": 7.603, "beta": 109.23}, "sites": [["Hg", "4a", 0, 0.0868, 0], ["Zn", "4a", 0.0021, 0.2538, 0.5027], ["Zn", "4a", 0.0018, 0.417, 0.0013], ["Te", "4a", 0.1088, 0.418, 0.3689], ["Te", "4a", 0.1344, 0.2604, 0.871], ["Te", "4a", 0.1372, 0.0925, 0.3911]], "relaxed_in": "r²SCAN+rVV10", "starting_structure": "a calculated one from the Alexandria database", "slab": {"atoms": 96, "thickness_A": 17.6, "surface_cell": {"a": 12.4, "b": 13.22, "gamma": 90.0}}}, "values": {"mean_surface_energy_J_per_m2": 0.37, "ionisation_energy_eV": [5.24, 5.26], "electron_affinity_eV": [4.27, 4.3], "ionisation_energy_hse06_eV": [5.48, 5.5], "electron_affinity_hse06_eV": [4.03, 4.06], "mean_tensile_surface_stress_averaged_over_directions_N_per_m": 0.3, "outer_atoms_move_out_from_slab_middle_A": [{"Te": 0.2}, {"Te": 0.27}]}, "ground_state": {"method": "r²SCAN+rVV10", "program": "dft", "energy_above_hull_meV_per_atom": 4, "magnetic_order": "none"}, "notes_on_the_results": {"notes": ["The values leave out spin–orbit coupling, which takes the crystal's gap from 0.97 to 0.71 eV, and can move both band edges."]}, "run_times": {"this_property": ["The learned potential PET-OMat, first guess at the structure, which DFT may not use (12 atoms): 6 s on 4 vCPUs (AMD EPYC).", "The learned potential PET-OMat, screening and relaxations of candidate slabs, 3 runs (at most 128 atoms): from 53 s (1 face) to 5.4 min (14 faces) on 16 vCPUs, summing to 7.6 min.", "r²SCAN+rVV10 relaxation in a fixed cell, 7 runs (cell with vacuum): from 32 s (24 atoms, 9 k-points, 6 steps) to 4.8 min (96 atoms, 4 k-points, 6 steps) on 16 vCPUs (AMD EPYC), summing to 13 min.", "r²SCAN+rVV10 single point, 18 runs: from 16 s (12 atoms, 96 k-points) to 3.6 min (36 atoms, 64 k-points, cell with vacuum) on 16 vCPUs (AMD EPYC), summing to 25 min.", "r²SCAN+rVV10 single point with band energies, 3 runs (cell with vacuum): from 79 s (36 atoms, 16 k-points, bands at 20 k-points) to 8.1 min (96 atoms, 9 k-points, bands at 12 k-points) on 16 vCPUs (AMD EPYC), summing to 13 min.", "r²SCAN+rVV10 single point with band energies, 2 runs (12 atoms, bands at 1 k-point): 18 s (36 k-points) and 24 s (4×4×4 k-mesh) on 4 vCPUs (AMD EPYC).", "HSE06 single point (12 atoms, 36 k-points): 22 s on 16 vCPUs (AMD EPYC).", "HSE06 single point, 2 runs (24 atoms, 9 k-points, cell with vacuum): 11 to 14 min each on 16 vCPUs (AMD EPYC).", "HSE06 single point (60 atoms, 4 k-points, cell with vacuum): 2.9 h on 32 vCPUs (Intel Xeon).", "Together these used 114 vCPU-hours.", "These runs were for 4 cuts of its faces together."]}}